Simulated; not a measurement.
{"formula": "Sr2Ti2O5", "space_group": "C2/m", "property": "band gap", "method": {"name": "HSE06, without phonons or spin–orbit coupling", "program": "dft", "known_error": "In our tests on seven magnetic oxides of Ti or V, HSE06's gap was 0.9 to 2.2 eV wider than the measured one."}, "notes": ["Whether the gap is direct is judged in the zone of the magnetic cell, which is twice as large as the crystal's primitive cell and folds its bands.", "HSE06 can hold up moments and open a false gap in a compound that is really a metal, as many with one d electron or a mixed valence are.", "The remaining notes are on the crystal's structure and ground state.", "r²SCAN+U can choose the wrong magnetic order, or give one to a crystal that really has none.", "A U can give moments to a compound with one d electron that really has none, as it does the metal SrVO₃, and VO₂, whose ions really pair.", "With a U, an order of the d orbitals can distort a crystal far more than it really does."], "caution": "Some of these results are doubtful; see the notes after them.", "values": {"band_gap_eV": 0.17, "gap_type": "indirect", "least_direct_gap_eV": 0.23, "sizes_of_the_largest_moments_within_atomic_spheres_μB": {"Ti": 0.53}}, "structure": {"cell": {"a": 7.885, "b": 15.683, "c": 5.588, "beta": 134.86}, "sites": [["Sr", "8j", 0.2493, 0.1322, 0.4963], ["Ti", "4e", 0.25, 0.25, 0], ["Ti", "4i", 0.2539, 0, 0.0188], ["O", "2a", 0, 0, 0], ["O", "2d", 0, 0.5, 0.5], ["O", "4g", 0, 0.2407, 0], ["O", "4h", 0, 0.2598, 0.5], ["O", "8j", 0.2481, 0.1204, 0.9518]], "relaxed_in": "r²SCAN+U (U = 1.4 eV on Ti)", "starting_structure": "a calculated one from the Open Quantum Materials Database"}, "ground_state": {"method": "r²SCAN+U", "program": "dft", "energy_above_hull_meV_per_atom": 72, "band_gap_eV": 0.0, "magnetic_order": "antiferromagnetic"}, "notes_on_the_results": {"notes": ["Those differ slightly, which adds to the error of any difference between the runs, and can by itself fail a check.", "HSE06's state is the lower of two that were found with the d or f orbitals filled differently, by 2 meV per atom.", "The remaining notes are on the crystal's structure and ground state.", "The crystal's structure is within 0.1 Å of space group Imma.", "The crystal's relaxation began in space group Imma with 18 atoms in the primitive cell, and didn't keep that symmetry.", "The lowest calculated mixture of competing phases rests on the fitted energy of Ti, with which that metal's compounds are usually off by 0.1 eV for each of its atoms, and seldom by over 0.3. Alloys and other metal-rich compounds of Ti are left out in r²SCAN+U, and one of them might lower the mixture.", "The crystal comes out as a metal with its U, which suits insulators: a U favours moments, and an order of charges or orbitals that would open a gap can be missed."]}, "run_times": {"this_property": ["HSE06 single point with band energies, 3 runs (36 atoms, 32 k-points, spin-polarised): from 1.8 min to 2.3 min (both of those: bands at 4 k-points) on 32 vCPUs (AMD EPYC), summing to 6.2 min.", "PBEsol+U single point (36 atoms, 6 k-points, spin-polarised): 25 s on 4 vCPUs (AMD EPYC).", "PBEsol+U search for the lowest filling of the orbitals (36 atoms, 6 k-points, spin-polarised, light settings): 5.7 min on 4 vCPUs (AMD EPYC).", "PBEsol+U single point (36 atoms, 6 k-points, spin-polarised): 12 s on 4 vCPUs (AMD EPYC).", "Together these used 3.7 vCPU-hours."]}}